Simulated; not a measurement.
{"formula": "La6SiP2Se3", "space_group": "C2/m", "property": "surface energy and work function", "of": {"face": "(0 0 1)", "termination": "half a plane of Si, with La at 0.77 Å beneath it as cut"}, "method": {"name": "r²SCAN+rVV10 on a slab", "program": "dft", "known_error": "In our r²SCAN tests, work functions were 0.2 eV too low on average and up to 0.7 (37 faces of 16 crystals), and five elements' mean surface energies within 21% of measurement; compounds' are untested."}, "notes": ["The surface stress is rough: in our test on one face of a metal, it went from 0.8 to 1.9 N/m with the mesh and the thickness.", "The cut leaves half of one plane on each side, and a face that ends in a whole plane can have very different values.", "The slab is bare and stoichiometric. A learned potential (PET-OMat) chose its cut and starting positions, from which r²SCAN+rVV10 relaxed it. A reconstruction may have been missed, and no other thickness was tried."], "structure": {"cell": {"a": 18.854, "b": 4.302, "c": 8.662, "beta": 103.8}, "sites": [["La", "4i", 0.1639, 0, 0.0916], ["La", "4i", 0.17, 0, 0.5745], ["La", "4i", 0.4969, 0, 0.7557], ["Si", "2a", 0, 0, 0], ["P", "4i", 0.3321, 0, 0.6646], ["Se", "2c", 0, 0, 0.5], ["Se", "4i", 0.333, 0, 0.168]], "relaxed_in": "r²SCAN+rVV10", "starting_structure": "a calculated one from the Alexandria database", "slab": {"atoms": 48, "thickness_A": 16.8, "surface_cell": {"a": 8.6, "b": 9.67, "gamma": 77.1}}}, "values": {"surface_energy_J_per_m2": 1.43, "work_function_eV": 3.32, "tensile_surface_stress_averaged_over_directions_N_per_m": 0.6, "outer_atoms_move_out_from_slab_middle_A": {"Si": -0.16}}, "ground_state": {"method": "r²SCAN+rVV10", "program": "dft", "energy_above_hull_meV_per_atom": 7, "magnetic_order": "none"}, "notes_on_the_results": {"notes": ["The cut breaks 9.9 La–Se (3.12 Å) and 7.4 La–Si (3.00 to 3.01 Å) bonds per nm², for the two new faces together.", "Another cut of this face gives 1.42 J/m², as the mean of its two sides.", "Another cut of this face gives 1.36 J/m², as the mean of its two sides."]}, "run_times": {"this_property": ["The learned potential PET-OMat, first guess at the structure, which DFT may not use (12 atoms): 11 s on 4 vCPUs (AMD EPYC).", "The learned potential PET-OMat, screening and relaxations of candidate slabs, 3 runs (at most 112 atoms): from 30 s (1 face) to 3.1 min (17 faces) on 16 vCPUs, summing to 4.2 min.", "r²SCAN+rVV10 relaxation in a fixed cell, 5 runs (cell with vacuum): from 20 s (24 atoms, 45 k-points, 4 steps) to 2.6 min (48 atoms, 20 k-points, 6 steps) on 16 vCPUs, summing to 7.8 min.", "r²SCAN+rVV10 single point, 9 runs: from 26 s (24 atoms, 91 k-points, cell with vacuum) to 4.7 min (48 atoms, 42 k-points, cell with vacuum) on 16 vCPUs, summing to 17 min.", "Together these used 7.6 vCPU-hours.", "These runs were for 5 cuts of its faces together."]}}